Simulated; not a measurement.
{"formula": "ScPdAl3", "space_group": "Pnma", "property": "relaxed structure and formation energy", "method": {"name": "r²SCAN", "program": "dft", "known_error": "On alloys and other crystals with few anions or none in our tests, it missed measured formation enthalpies by 0.05 eV per atom and volumes by 1.5% on average. Its competing phases and elements may have used any of our builds. Put on one zero, their energies agreed within 0.13 meV per atom in nine of ten, but about one magnetic run in fifty ended in another state."}, "notes": ["A learned potential took the relaxation's first steps, and DFT finished it. No distortion of lower symmetry was looked for, except any that an order of spins or orbitals brings, so the crystal may be unstable against one.", "The hull is built from a list of measured and predicted phases of these elements, in the same method. Most of those were relaxed by a learned potential and then loosely by DFT, which in a few left the potential's cell as it was.", "In our tests the cohesive energies of 22 transition metals missed by 0.4 eV per atom on average, and a compound carries its elements' errors in proportion.", "The states at the Fermi level are averaged over about 0.1 eV.", "A label such as Al1 counts that element's sites, in the structure's order.", "The formation energy is relative to hcp Sc (ferromagnetic in r²SCAN, unlike the real metal; the moments lower that metal by about 40 meV per Sc atom), fcc Pd (ferromagnetic in r²SCAN, unlike the real metal; the moments lower that metal by about 10 meV per Pd atom) and fcc Al.", "Our list of phases has no other structure of this formula, so none was compared."], "structure": {"cell": {"a": 8.188, "b": 4.031, "c": 10.657}, "sites": [["Sc", "4c", 0.1843, 0.25, 0.0084], ["Pd", "4c", 0.1129, 0.25, 0.36], ["Al", "4c", 0.0648, 0.25, 0.5903], ["Al", "4c", 0.3575, 0.25, 0.7108], ["Al", "4c", 0.3985, 0.25, 0.2995]], "relaxed_in": "r²SCAN", "before_relaxation": {"source": "a calculated one from the Alexandria database", "space_group": "Pnma", "cell": {"a": 8.214, "b": 4.036, "c": 10.762}, "sites": [["Sc", "4c", 0.1844, 0.25, 0.0081], ["Pd", "4c", 0.1089, 0.25, 0.359], ["Al", "4c", 0.0683, 0.25, 0.59], ["Al", "4c", 0.361, 0.25, 0.7086], ["Al", "4c", 0.3982, 0.25, 0.3044]]}}, "values": {"formation_energy_eV_per_atom": -0.626, "energy_above_hull_meV_per_atom": 86, "cohesive_energy_eV_per_atom": 4.41, "band_gap_eV": 0.0, "states_at_fermi_level_per_eV_per_atom": 0.44, "unenhanced_sommerfeld_coefficient_mJ_per_K2_per_mol_of_atoms": 1.04, "density_g_per_cm3": 4.39, "volume_Å3_per_atom": 17.59, "magnetic_order": "none", "dimensions_of_bonding": 3, "is_polar": false, "nearest_neighbours_Å": {"Pd–Al": 2.43, "Sc–Al": 2.97}, "neighbours": {"Sc": "11 Al at 2.97 to 3.56 Å, 2 Pd at 3.05 Å and 2 Sc at 3.63 Å", "Pd": "7 Al at 2.43 to 2.58 Å and 2 Sc at 3.05 Å", "Al1": "3 Pd (1 at 2.49 and 2 at 2.54 Å), 6 Al (2 at 2.72, 2 at 2.98 and 2 at 3.02 Å) and 3 Sc (2 at 3.01 and 1 at 3.29 Å) [distorted cuboctahedron]", "Al2": "2 Pd at 2.58 Å, 6 Al (2 at 2.72, 2 at 2.84 and 2 at 3.06 Å) and 4 Sc (2 at 2.97, 1 at 3.47 and 1 at 3.55 Å)", "Al3": "2 Pd at 2.43 and 2.44 Å (151° apart), 6 Al (2 at 2.84, 2 at 3.02 and 2 at 3.06 Å) and 3 Sc (2 at 3.08 and 1 at 3.11 Å)"}, "lowest_mixture_of_other_formulas": [{"formula": "ScPdAl2", "space_group": "Cmcm", "share_of_atoms": 0.457, "formation_energy_eV_per_atom": -0.809, "structure_is_by_analogy": true}, {"formula": "Sc4Pd9Al24", "space_group": "P-1", "share_of_atoms": 0.352, "formation_energy_eV_per_atom": -0.713, "structure_is_by_analogy": true}, {"formula": "ScAl3", "space_group": "Pm-3m", "share_of_atoms": 0.191, "formation_energy_eV_per_atom": -0.481, "structure_is_from": "the Materials Project"}], "energy_above_that_mixture_meV_per_atom": 86}, "notes_on_the_results": {"notes": ["No lower state came from starting with parallel or opposed spins."]}, "run_times": {"relaxation_and_ground_state": ["The learned potential PET-MAD, first guess at the structure, which DFT may not use (20 atoms): 15 s on 4 vCPUs (AMD EPYC).", "r²SCAN single point, 3 runs (20 atoms): from 9 s (108 k-points, light settings) to 17 s (36 k-points, spin-polarised) on 4 vCPUs (AMD EPYC), summing to 40 s.", "r²SCAN single point, 10 runs: from 8 s (20 atoms, 150 k-points, light settings) to 28 s (40 atoms, 75 k-points, spin-polarised, light settings) on 16 vCPUs (AMD EPYC), summing to 2.4 min.", "r²SCAN relaxation (20 atoms, 120 k-points, 6 steps): 48 s on 16 vCPUs (Intel Xeon).", "r²SCAN single point with band energies (20 atoms, 120 k-points, bands at 120 k-points): 11 s on 16 vCPUs (AMD EPYC).", "Together these used 57 vCPU-minutes."]}}